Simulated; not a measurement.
{"formula": "BaZnOS", "space_group": "Cmcm", "property": "formation and cohesive energy", "units": {"formation energy": "eV per atom", "cohesive energy": "eV per atom"}, "notes": ["The measured volume is a single paper's, mostly at room temperature, and other papers' can differ from it by 1 or 2%.", "These energies are for 0 K, without zero-point motion, and without spin–orbit coupling unless their method names it.", "The starting structure is a measured one from the Crystallography Open Database, with 8 atoms in the primitive cell.", "A method without structure_from relaxed the crystal itself. Its time sums all of its runs on this crystal, with any search of magnetic orders. A method with structure_from starts from that ground state, whose runs its time leaves out, and so does one with relaxed_again_from, which then relaxes the crystal by its own method. Runs on elements and free atoms, which many crystals share, are mostly left out too. Machines differ, so like runs' times can differ severalfold. K-points are counted before symmetry."], "calculated": {"the local density approximation": [{"method": "LDA", "program": "our DFT code", "notes": ["Its PAW files were made for PBE, and in tests two programs' LDA formation energies typically differed by 0.01 eV per atom, and by 0.02 in oxides."], "values": {"formation energy": -2.008}, "volume_above_measured_percent": -6.4, "vCPU_hours": 0.074, "longest_run": "Our DFT code, LDA single point with band energies (8 atoms, 72 k-points, bands at 8 k-points): 14 s on 4 vCPUs (Intel Xeon)"}], "GGAs": [{"method": "BLYP", "program": "our DFT code", "values": {"formation energy": -1.872}, "volume_above_measured_percent": 8.3, "vCPU_hours": 0.061, "longest_run": "Our DFT code, BLYP single point with band energies (8 atoms, 72 k-points, bands at 82 k-points): 17 s on 4 vCPUs (Intel Xeon)"}, {"method": "PBE", "program": "VASP 6.6.1", "values": {"formation energy": -1.799}, "volume_above_measured_percent": 2.5}, {"method": "PBE", "program": "our DFT code", "values": {"formation energy": -1.801}, "volume_above_measured_percent": 2.4, "vCPU_hours": 0.062, "longest_run": "Our DFT code, PBE single point with band energies (8 atoms, 60 k-points, bands at 83 k-points): 16 s on 4 vCPUs (Intel Xeon)"}, {"method": "PBEsol", "program": "our DFT code", "values": {"formation energy": -1.865}, "volume_above_measured_percent": -3.1, "vCPU_hours": 0.061, "longest_run": "Our DFT code, PBEsol single point with band energies (8 atoms, 60 k-points, bands at 83 k-points): 16 s on 4 vCPUs (Intel Xeon)"}, {"method": "PBEsol", "program": "VASP 6.6.1", "values": {"formation energy": -1.866}, "volume_above_measured_percent": -3.1}, {"method": "revPBE", "program": "our DFT code", "values": {"formation energy": -1.701}, "volume_above_measured_percent": 5.7, "vCPU_hours": 0.058, "longest_run": "Our DFT code, revPBE relaxation (8 atoms, 60 k-points, 6 steps): 13 s on 4 vCPUs (Intel Xeon)"}, {"method": "RPBE", "program": "our DFT code", "values": {"formation energy": -1.689}, "volume_above_measured_percent": 6.9, "vCPU_hours": 0.064, "longest_run": "Our DFT code, RPBE single point with band energies (8 atoms, 72 k-points, bands at 82 k-points): 17 s on 4 vCPUs (Intel Xeon)"}], "GGAs with dispersion forces": [{"method": "BEEF-vdW", "program": "VASP 6.6.1", "values": {"formation energy": -1.864}, "volume_above_measured_percent": 4.2}, {"method": "optB86b-vdW", "program": "VASP 6.6.1", "values": {"formation energy": -1.959}, "volume_above_measured_percent": -1.0}, {"method": "optB88-vdW", "program": "VASP 6.6.1", "values": {"formation energy": -2.013}, "volume_above_measured_percent": 0.7}, {"method": "PBE+D3", "program": "our DFT code", "values": {"formation energy": -1.876}, "volume_above_measured_percent": -1.3, "vCPU_hours": 0.064, "longest_run": "Our DFT code, PBE+D3 single point with band energies (8 atoms, 60 k-points, bands at 83 k-points): 17 s on 4 vCPUs (Intel Xeon)"}, {"method": "rev-vdW-DF2", "program": "VASP 6.6.1", "values": {"formation energy": -1.946}, "volume_above_measured_percent": -0.6}, {"method": "revPBE+D3", "program": "our DFT code", "values": {"formation energy": -1.839}, "volume_above_measured_percent": -1.7, "vCPU_hours": 0.057, "longest_run": "Our DFT code, revPBE+D3 single point with band energies (8 atoms, 60 k-points, bands at 83 k-points): 15 s on 4 vCPUs (Intel Xeon)"}, {"method": "rVV10", "program": "VASP 6.6.1", "values": {"formation energy": -1.949}, "volume_above_measured_percent": 2.6}, {"method": "vdW-DF-cx", "program": "VASP 6.6.1", "values": {"formation energy": -1.931}, "volume_above_measured_percent": -2.5}, {"method": "vdW-DF2", "program": "VASP 6.6.1", "values": {"formation energy": -2.02}, "volume_above_measured_percent": 9.2}, {"method": "vdW-DF3-opt2", "program": "VASP 6.6.1", "values": {"formation energy": -1.964}, "volume_above_measured_percent": -1.3}], "meta-GGAs": [{"method": "LAK", "program": "VASP 6.6.1", "values": {"formation energy": -2.079}, "volume_above_measured_percent": 4.4}, {"method": "MS2", "program": "VASP 6.6.1", "values": {"formation energy": -1.888}, "volume_above_measured_percent": -0.7}, {"method": "revTPSS", "program": "VASP 6.6.1", "notes": ["In our tests this functional took one or more elements, which it isn't run on, to energies that seem too low by over 0.1 eV per atom. A compound could do the same."], "values": {"formation energy": -1.839}, "volume_above_measured_percent": -0.5}, {"method": "r²SCAN", "program": "our DFT code", "values": {"formation energy": -2.054, "cohesive energy": 4.38}, "volume_above_measured_percent": 0.3, "vCPU_hours": 0.066, "longest_run": "Our DFT code, r²SCAN single point with band energies (8 atoms, 60 k-points, bands at 83 k-points): 18 s on 4 vCPUs (Intel Xeon)"}, {"method": "r²SCAN", "program": "VASP 6.6.1", "values": {"formation energy": -2.055, "cohesive energy": 4.36}, "volume_above_measured_percent": 0.4}, {"method": "r²SCAN", "program": "ABINIT 10.8.3", "notes": ["With this program's PAW files, the formation energies of some oxides, nitrides and fluorides lay 0.04 to 0.07 eV per atom from another program's in tests."], "values": {"formation energy": -2.029}, "volume_above_measured_percent": 1.4}, {"method": "r²SCAN+D3", "program": "our DFT code", "values": {"formation energy": -2.086}, "volume_above_measured_percent": -1.4, "vCPU_hours": 0.064, "longest_run": "Our DFT code, r²SCAN+D3 relaxation (8 atoms, 60 k-points, 6 steps): 13 s on 4 vCPUs (Intel Xeon)"}, {"method": "r²SCAN+D4", "program": "our DFT code", "values": {"formation energy": -2.081}, "volume_above_measured_percent": -0.8, "vCPU_hours": 0.066, "longest_run": "Our DFT code, r²SCAN+D4 single point with band energies (8 atoms, 60 k-points, bands at 83 k-points): 16 s on 4 vCPUs (Intel Xeon)"}, {"method": "r²SCAN+rVV10", "program": "our DFT code", "values": {"formation energy": -2.096, "cohesive energy": 4.55}, "volume_above_measured_percent": -1.4, "vCPU_hours": 0.063, "longest_run": "Our DFT code, r²SCAN+rVV10 single point with band energies (8 atoms, 60 k-points, bands at 83 k-points): 16 s on 4 vCPUs (Intel Xeon)"}, {"method": "SCAN", "program": "VASP 6.6.1", "values": {"formation energy": -2.051}, "volume_above_measured_percent": -0.3}], "hybrid functionals": [{"method": "B3LYP", "program": "our DFT code", "values": {"formation energy": -2.021}, "volume_above_measured_percent": 5.4, "vCPU_hours": 0.31, "longest_run": "Our DFT code, B3LYP relaxation (8 atoms, 45 k-points, 6 steps): 40 s on 16 vCPUs (Intel Xeon)"}, {"method": "HSE06", "program": "our DFT code", "values": {"formation energy": -1.927}, "volume_above_measured_percent": 0.6, "vCPU_hours": 0.25, "longest_run": "Our DFT code, r²SCAN single point with band energies (8 atoms, 60 k-points, bands at 83 k-points): 32 s on 4 vCPUs (Intel Xeon)"}, {"method": "HSE06", "program": "VASP 6.6.1", "values": {"formation energy": -1.92}, "volume_above_measured_percent": 0.8}, {"method": "HSE06+D3", "program": "our DFT code", "values": {"formation energy": -2.042}, "volume_above_measured_percent": -4.1, "vCPU_hours": 0.23, "longest_run": "Our DFT code, HSE06+D3 relaxation (8 atoms, 45 k-points, 6 steps): 18 s on 16 vCPUs (AMD EPYC)"}, {"method": "HSEsol", "program": "our DFT code", "values": {"formation energy": -1.991}, "volume_above_measured_percent": -3.1, "vCPU_hours": 0.71, "longest_run": "Our DFT code, HSEsol relaxation (8 atoms, 45 k-points, 6 steps): 1.8 min on 16 vCPUs (Intel Xeon)"}, {"method": "PBE0", "program": "our DFT code", "values": {"formation energy": -1.952}, "volume_above_measured_percent": 0.4, "vCPU_hours": 0.38, "longest_run": "Our DFT code, PBE0 relaxation (8 atoms, 45 k-points, 5 steps): 40 s on 16 vCPUs (Intel Xeon)"}, {"method": "r²SCAN0", "program": "our DFT code", "values": {"formation energy": -2.121}, "volume_above_measured_percent": -0.4, "vCPU_hours": 0.26, "longest_run": "Our DFT code, r²SCAN single point with band energies (8 atoms, 60 k-points, bands at 83 k-points): 30 s on 4 vCPUs (Intel Xeon)"}, {"method": "r²SCANh", "program": "our DFT code", "values": {"formation energy": -2.082}, "volume_above_measured_percent": 0.0, "vCPU_hours": 0.35, "longest_run": "Our DFT code, r²SCANh relaxation (8 atoms, 45 k-points, 5 steps): 44 s on 16 vCPUs (Intel Xeon)"}]}, "without_a_value": [{"methods": ["AM05 in VASP"], "why": "It ran, and gave no value of this that we count. Its report says: Elemental O couldn't be calculated in AM05, so there is no formation energy."}, {"methods": ["r²SCAN-L in VASP"], "why": "Our set-up doesn't run it."}, {"methods": ["OFR2 in VASP"], "why": "Our set-up doesn't run it."}]}